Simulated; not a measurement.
{"formula": "CuGaSe2", "space_group": "I-42d", "property": "sound speeds, the Debye temperature, and rough estimates of the thermal conductivity", "method": {"name": "Christoffel's equation for sound, starting from the crystal as relaxed in PBE", "program": "dft", "run_in": "PBE", "by_quantity": ["Debye temperature, longitudinal speed of sound, transverse speed of sound: PBE, from the elastic constants"], "in_general": "The elastic constants, from strained cells in the ground state's own method, give the speeds and the Debye temperature. Cahill's model gives the conductivity of a glass, and Slack's formula a rough one for the crystal, with no scattering calculated and the anharmonicity guessed from Poisson's ratio. In our test on 51 measured crystals, with r²SCAN's elastic constants, Slack's was typically off by a factor of 2.6, either way. The ground state's own program gives the stresses. Our own scripts fit the elastic constants to them, and apply the published formulas."}, "structure": {"cell": {"a": 5.672, "c": 11.26}, "sites": [["Cu", "4a", 0, 0, 0], ["Ga", "4b", 0, 0, 0.5], ["Se", "8d", 0.2438, 0.25, 0.125]], "relaxed_in": "PBE", "starting_structure": "a measured one from the Crystallography Open Database"}, "values": {"longitudinal_sound_speed_of_a_polycrystal_in_km/s": 4.3, "shear_sound_speed_of_a_polycrystal_in_km/s": 2.32, "Debye_mean_of_the_sound_speeds_in_km/s": 2.56, "highest_sound_speed_in_any_direction_in_km/s": 4.59, "lowest_sound_speed_in_any_direction_in_km/s": 1.84, "acoustic_impedance_of_a_polycrystal_in_MRayl": 22.9, "Debye_temperature_from_the_elastic_constants_in_K": 270, "least_lattice_thermal_conductivity_at_300_K_by_Cahill's_model_in_W/(m_K)": 0.59, "lattice_thermal_conductivity_at_300_K_by_Slack's_formula_in_W/(m_K)": null}, "notes_on_the_results": {"notes": ["Sound, from the elastic constants by the DFT code's PBE: in a polycrystal 4.30 km/s lengthwise and 2.32 in shear, from a bulk modulus of 60.1 GPa, a shear modulus of 28.8 GPa and a density of 5.34 g/cm³. Its acoustic impedance is 22.9 MRayl.", "The three waves' speeds in km/s are 3.97, 2.72 and 2.71 along a; 3.97, 2.71 and 2.71 along c. Over all directions they range from 1.84 to 4.59.", "Debye temperature: 270 K, from a mean speed of 2.56 km/s, which is over the single crystal's directions and weights the slowest waves most.", "Cahill's model gives 0.59 W/(m K) at 300 K for the conductivity that its lattice would have as a glass, which is roughly the least that it could have.", "In PBE it is a metal, whose electrons carry and scatter heat, so Slack's estimate is left out."]}, "run_times": {"this_calculation": ["PBE relaxation in a fixed cell for the elastic constants, 4 runs (8 atoms, 12×12×12 k-mesh): from 1.9 min (5 steps) to 5.2 min (6 steps) on 16 vCPUs, summing to 11 min."]}}